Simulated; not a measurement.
{"formula": "Pt12CuIn3", "space_group": "P4/mmm", "property": "optical response and colour of a metal", "method": {"name": "r²SCAN", "program": "dft", "known_error": "In our tests on 21 metals, its reflectance near 633 nm missed the measured one by 4 percentage points in the median, but by 19 to 28 in copper, TiN and AuAl₂, and in an earlier test by 38 in VN."}, "notes": ["The spectrum is that of independent particles, without local fields or spin–orbit coupling. The free electrons' damping isn't calculated, but taken as 0.1 eV. The transitions between bands are smeared by 0.1 eV, and their lifetimes, which would smooth peaks and dips, are left out.", "A reflectance is a flat surface's at normal incidence, and the colour is that of its mirror reflection in daylight. They and ε are means over polarisations. The film is free-standing and has that mean ε, and the sunlight is AM1.5G. The sphere is far smaller than the wavelength, and a value for a range is a mean over photon energy.", "The lowest plasmon is taken as the first energy at which ε₁ rises through zero with an ε₂ under 2, or under 5 if that zero is sharp. The strongest peak of energy loss can lie far higher. Over 8 eV ε₁ often grazes zero, so the plasmon can be many eV wide, and another zero could have counted. Its energy hasn't been tested against measurement."], "structure": {"cell": {"a": 3.988, "c": 15.845}, "sites": [["Pt", "1a", 0, 0, 0], ["Pt", "1b", 0, 0, 0.5], ["Pt", "2g", 0, 0, 0.245], ["Pt", "4i", 0, 0.5, 0.117], ["Pt", "4i", 0, 0.5, 0.3722], ["Cu", "1c", 0.5, 0.5, 0], ["In", "1d", 0.5, 0.5, 0.5], ["In", "2h", 0.5, 0.5, 0.2443]], "relaxed_in": "r²SCAN", "starting_structure": "a calculated one from the Alexandria database"}, "values": {"unscreened_plasma_energy_of_free_electrons_eV": 4.15, "least_unscreened_plasma_energy_over_polarisations_eV": 3.47, "polarisation_of_plasmon_and_onset": "across c", "lowest_plasmon_eV": 23.0, "interband_onset_eV": null, "reflectance_percent": {"450 nm": 61, "550 nm": 65, "633 nm": 66, "650 nm": 65}, "permittivity_at_633_nm": {"ε1": -8.3, "ε2": 32}, "interband_ε2": {"0.5 eV": 102, "0.75 eV": 53, "1 eV": 39, "1.25 eV": 32, "1.5 eV": 30, "2 eV": 30, "3 eV": 13, "5 eV": 5.8}, "plasmonic_quality_−ε1/ε2_at_633_nm": 0.26, "colour_CIELAB": {"L*": 84, "a*": 0, "b*": 4, "C*": 4}, "sunlight_absorbed_by_an_opaque_piece_percent": 34, "daylight_through_a_10_nm_film_percent": 17, "width_of_hyperbolic_range_eV": 0.0, "absorption_of_a_small_sphere_in_water_um2_per_um3": {"400 to 700 nm": 14, "700 to 1350 nm": 4.2}, "mean_interband_ε2_from_800_to_2500_nm": 45}, "ground_state": {"method": "r²SCAN", "program": "dft", "energy_above_hull_meV_per_atom": 18, "magnetic_order": "none"}, "notes_on_the_results": {"notes": ["The free electrons' plasma energy is 4.15 eV (4.4 across c and 3.5 along c). The plasmon is given for light polarised across c, where the crystal conducts best. That polarisation's ε₁ first rises through zero at 1.54 eV, but with an ε₂ of 29 that is too damped to count as a plasmon. The lowest zero that is sharp, or has little loss, is the plasmon at 23.00 eV.", "For light polarised across c, the ε₂ of the transitions between bands is already over 1 at 0.3 eV, the lowest energy that is looked at, so no onset is given. A clear window, in which it stays under 1 just above the plasmon, is looked for only where the plasmon lies under 5 eV.", "The absorption of a small sphere of it in water has no strong, clear peak between 0.5 and 5 eV, but rises to 74 μm² per μm³ by 5 eV. The sphere's plasmon needs ε₁ near −3.5 and a small ε₂.", "From 5.74 eV to 5.98 eV, ε₁ is negative for one polarisation and positive for another, and that is the widest of several such stretches. But to count as hyperbolic it has to be larger in size than ε₂ in both, and no such range is 0.05 eV wide. Within that stretch it comes nearest at 5.84 eV, where ε is 0.29 + 6.0i across c and −0.16 + 6.0i along c."]}, "run_times": {"this_property": ["r²SCAN single point with independent-particle optics (16 atoms, 256 k-points, 128-point k-mesh for the optics, 276 bands, k·p interpolation between the k-points): 5.8 min on 4 vCPUs (Intel Xeon)."]}}